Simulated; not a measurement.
{"formula": "Zr4Rh3Au", "space_group": "Imm2", "property": "Mössbauer parameters", "of": {"nucleus": "197Au"}, "method": {"name": "r²SCAN", "program": "dft", "known_error": "Those of linear gold(I) were 11 to 38% too small, and those of square-planar gold(III) up to 1.9 mm/s off, most of all where the measured one is near zero."}, "notes": ["Spin–orbit coupling is left out, which can move the gradients at and beside Au. In our tests it moved some heavy elements' by next to nothing, and Bi's in Bi₂Se₃ by over half.", "The line was fitted to shifts from −1.47 to +2.45 mm/s, so one outside that range may be further off."], "values": {"sites": {"Au": {"isomer_shift_mm_per_s": null, "quadrupole_splitting_mm_per_s": 2.69, "Vzz_1e21_V_per_m2": 25.4, "asymmetry": 0.02, "Vzz_axis": "along a"}}}, "structure": {"cell": {"a": 3.347, "b": 8.673, "c": 10.304}, "sites": [["Zr", "2a", 0, 0, 0], ["Zr", "2b", 0, 0.5, 0.0115], ["Zr", "4d", 0, 0.2614, 0.2896], ["Rh", "2a", 0, 0, 0.7377], ["Rh", "4d", 0, 0.2507, 0.5513], ["Au", "2b", 0, 0.5, 0.7346]], "relaxed_in": "r²SCAN", "starting_structure": "a guess, made by putting other elements into another crystal's structure, and relaxing or resizing it with learned potentials"}, "ground_state": {"method": "r²SCAN", "program": "dft", "energy_above_hull_meV_per_atom": 0, "magnetic_order": "none"}, "notes_on_the_results": {"notes": ["The parameters are for atoms at rest. Velocities are for the γ ray of 77.3 keV. The splitting has the sign of eQVzz, for the ground level's tabulated quadrupole moment Q of +547 mb (Stone, IAEA, INDC(NDS)-0833, 2021).", "At Au the isomer shift comes out as +6.81 mm/s.", "By Löwdin's projections in the DFT code, Au's d orbitals hold 9.50 electrons, and dxy + dx²−y² − (dxz + dyz)/2 − dz² is −0.04, with z along the axis of Vzz. These counts move charge from anions to cations, so they compare only between sites with like neighbours, and to about 0.03 electron. A positive imbalance makes Vzz more positive, but uneven p orbitals, which aren't counted, often outweigh it.", "The isomer shift is against a source in Pt, from the density at the nucleus by a straight line that is fitted to the measured shifts of 12 sites. It misses those by nearly a fifth of their range, so the shift isn't given as a value."]}, "run_times": {"this_property": ["r²SCAN single point with electric field gradients (8 atoms, 3,000 k-points): 2.5 min on 4 vCPUs (Intel Xeon).", "r²SCAN single point with electric field gradients on a coarser k-mesh as a check (8 atoms, 1,280 k-points): 2.2 min on 4 vCPUs (Intel Xeon).", "r²SCAN single point (8 atoms, 640 k-points): 47 s on 4 vCPUs (AMD EPYC).", "Together these used 22 vCPU-minutes."]}}